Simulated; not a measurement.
{"formula": "Rb6AtCl5", "space_group": "C2/m", "property": "refractive index and optical absorption", "method": {"name": "r²SCAN with spin–orbit coupling, by independent particles, with the shift that would give HSE06's gap without the coupling, and without excitons, local fields or phonons", "program": "dft", "known_error": "In our tests it missed 15 measured gaps of compounds of Tl, Pb or Bi by 0.4 eV on average, mostly too low, and eight refractive indices were 4% too high."}, "notes": ["Each transition is smeared by 0.1 eV, which limits how well an onset is placed.", "The onsets rest on HSE06's gap, which is too narrow in such halides, and leave out excitons, which lower a real edge and so take back part of that error. In our tests on five, that gap lay from 1.5 eV under the measured edge of absorption to 0.3 above it.", "The remaining notes are on the crystal's structure and ground state.", "Nearly all the compounds of At from which the hull is built are copies of like elements' compounds, so a missing competing phase is likelier than usual.", "Spin–orbit coupling, left out unless a result names it, is strong in At. In our r²SCAN tests it raised four astatides' formation energies by 0.2 eV per At atom, lowered KAtF₄'s by as much, and narrowed the astatides' gaps by up to 0.9 eV.", "The gap in r²SCAN+rVV10 is typically 20 to 30% too narrow, by our tests.", "With spin–orbit coupling a gap in r²SCAN+rVV10 is usually too narrow, so it needn't be nearer the real one than the gap without."], "values": {"refractive_index_at_long_wavelengths": 1.6, "electronic_permittivity": 2.57, "refractive_index_at_589_nm": 1.63, "birefringence_at_long_wavelengths": 0.002, "birefringence_at_589_nm": 0.002, "abbe_number": 34, "onset_of_direct_absorption_at_1_per_μm_eV": 4.39, "onset_above_band_gap_eV": 0.08, "onset_of_direct_absorption_at_10_per_μm_eV": 5.7, "direct_absorption_at_589_nm_per_μm": 0, "efficiency_of_an_ideal_solar_cell_0.5_μm_thick_by_direct_absorption_percent": 0.0}, "structure": {"cell": {"a": 8.234, "b": 14.236, "c": 8.218, "beta": 109.67}, "sites": [["Rb", "4i", 0.2683, 0, 0.7384], ["Rb", "8j", 0.2337, 0.3214, 0.7393], ["At", "2a", 0, 0, 0], ["Cl", "2d", 0, 0.5, 0.5], ["Cl", "4g", 0, 0.3324, 0], ["Cl", "4h", 0, 0.1602, 0.5]], "relaxed_in": "r²SCAN+rVV10", "starting_structure": "a guess, made by putting other elements into another crystal's structure, with its cell estimated from like compounds, by learned potentials and a fit to DFT's volumes"}, "ground_state": {"method": "r²SCAN+rVV10", "program": "dft", "energy_above_hull_meV_per_atom": 26, "magnetic_order": "none"}, "notes_on_the_results": {"notes": ["Every transition is moved up by 0.47 eV, which without the coupling would make the least direct gap 4.97 eV, as in HSE06. The coupling narrows r²SCAN's least direct gap by 0.67 eV, to 3.84 eV, which the shift makes 4.31 eV. It narrows r²SCAN's band gap by 0.67 eV, and the same change turns the 4.97 eV in HSE06 into 4.31 eV.", "The polarisations' onsets lie close together: their spread, from where one reaches 1 per μm to where all do, is 0.03 eV.", "Up to 11 eV, the mean ε₂, smoothed by 0.1 eV, has peaks of 2.0 at 6.7 eV and 3.9 at 8.6 eV.", "Without the coupling, by the same functional and shift, absorption would reach 1 per μm at 5.05 eV, which is 0.08 eV above its band gap of 4.97 eV; the index at 589 nm would be 1.62; the Abbe number would be 37.3; a film's efficiency would be 0.0%."]}, "run_times": {"this_property": ["r²SCAN single point, 2 runs (12 atoms): 5 s (3×3×3 k-mesh) and 12 s (100 k-points) on 4 vCPUs (AMD EPYC).", "r²SCAN single point with band energies (12 atoms, 3×3×3 k-mesh, bands at 75 k-points): 10 s on 16 vCPUs (Intel Xeon).", "r²SCAN single point with band energies (12 atoms, 3×3×3 k-mesh, bands at 5 k-points): 6 s on 4 vCPUs (AMD EPYC).", "HSE06 single point with band energies (12 atoms, 18 k-points, bands at 5 k-points): 40 s on 16 vCPUs (Intel Xeon).", "r²SCAN+SOC single point with band energies (12 atoms, 3×3×3 k-mesh, with a search for the band edges over many further k-points): 4.6 min on 16 vCPUs (Intel Xeon).", "r²SCAN+SOC single point with independent-particle optics (12 atoms, 4×4×4 k-mesh, 8×8×8 k-mesh for the optics, 154 empty bands): 36 min on 16 vCPUs (Intel Xeon).", "r²SCAN single point with independent-particle optics (12 atoms, 4×4×4 k-mesh, 8×8×8 k-mesh for the optics, 77 empty bands): 95 s on 16 vCPUs (Intel Xeon).", "r²SCAN single point with independent-particle optics (12 atoms, 36 k-points, 77 empty bands, k·p interpolation between the k-points): 3.8 min on 4 vCPUs (AMD EPYC).", "Together these used 12 vCPU-hours."]}}